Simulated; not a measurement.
{"formula": "Ca2SnTe3", "space_group": "Immm", "property": "relaxed structure and formation energy", "method": {"name": "r²SCAN+rVV10", "program": "our DFT code", "known_error": "On compounds with a large volume per atom in our tests, it missed measured formation enthalpies by 0.06 eV per atom and volumes by 1.7% on average. Its competing phases and elements may have used one too. Put on one zero, their energies agreed within 0.13 meV per atom in nine of ten, but about one magnetic run in fifty ended in another state."}, "notes": ["A learned potential took the relaxation's first steps, and DFT finished it. No distortion of lower symmetry was looked for, except any that an order of spins or orbitals brings, so the crystal may be unstable against one.", "The values with spin–orbit coupling rest on a further run, with no atom moved. All the others leave it out. In our tests on six compounds, our DFT code and VASP differed by 0.01 eV per atom on average in the coupling's effect on the formation energy.", "The hull is built from a list of measured and predicted phases of these elements, in the same method. Most of those were relaxed by a learned potential and then loosely by DFT, which in a few left the potential's cell as it was.", "A label such as Te1 counts that element's sites, in the structure's order.", "The formation energy is relative to fcc Ca, grey Sn and trigonal Te.", "Our list of phases has no other structure of this formula, so none was compared.", "The gap in r²SCAN+rVV10 is typically 20 to 30% too narrow, by our tests."], "values": {"formation_energy_eV_per_atom": -1.352, "energy_above_hull_meV_per_atom": 27, "cohesive_energy_eV_per_atom": 3.92, "band_gap_eV": 1.32, "gap_is_direct": false, "least_direct_gap_eV": 1.4, "density_g_per_cm3": 5.0, "volume_Å3_per_atom": 32.19, "magnetic_order": "none", "formation_energy_with_spin_orbit_eV_per_atom": -1.34, "band_gap_with_spin_orbit_eV": 1.25, "least_direct_gap_with_spin_orbit_eV": 1.35, "dimensions_of_bonding": 3, "is_polar": false, "nearest_neighbours_Å": {"Ca–Te": 3.17, "Sn–Te": 3.17}, "neighbours": {"Ca": "6 Te (2 at 3.17, 2 at 3.18 and 2 at 3.19 Å) [CaTe₆ octahedron]", "Sn": "6 Te (2 at 3.17 and 4 at 3.19 Å) [SnTe₆ octahedron]", "Te1": "2 Sn at 3.17 Å and 4 Ca at 3.18 Å", "Te2": "4 Ca (2 at 3.17 and 2 at 3.19 Å) and 2 Sn at 3.19 Å"}, "lowest_mixture_of_other_formulas": [{"formula": "CaTe", "space_group": "Fm-3m", "share_of_atoms": 0.667, "formation_energy_eV_per_atom": -1.927, "structure_is_from": "the Materials Project"}, {"formula": "SnTe", "space_group": "Fm-3m", "share_of_atoms": 0.333, "formation_energy_eV_per_atom": -0.283, "structure_is_from": "the Materials Project"}], "energy_above_that_mixture_meV_per_atom": 27}, "structure": {"cell": {"a": 4.493, "b": 6.347, "c": 13.545}, "sites": [["Ca", "4i", 0, 0, 0.3342], ["Sn", "2a", 0, 0, 0], ["Te", "2d", 0.5, 0, 0.5], ["Te", "4j", 0.5, 0, 0.1673]], "relaxed_in": "r²SCAN+rVV10", "before_relaxation": {"source": "a calculated one from the Alexandria database", "space_group": "Immm", "cell": {"a": 4.533, "b": 6.386, "c": 13.669}, "sites": [["Ca", "4i", 0, 0, 0.3341], ["Sn", "2a", 0, 0, 0], ["Te", "2d", 0.5, 0, 0.5], ["Te", "4j", 0.5, 0, 0.1676]]}}, "notes_on_the_results": {"notes": ["Through its 6 Te, Ca shares edges with 7 Ca and 5 Sn, and corners with 4 Ca (Ca–Te–Ca 179 to 180°) and 2 Sn. Through its 6 Te, Sn shares edges with 10 Ca and 2 Sn, and corners with 4 Ca and 2 Sn (Sn–Te–Sn 180°).", "The relaxed crystal is itself among the listed phases, one from Alexandria.", "No moments survive from a start with parallel spins.", "The band gap is indirect, from a point near k = (0.08, 0.5, 0.5) to the zone-boundary point k = (0.5, 0.5, 0). The least direct gap lies at the zone-boundary point k = (0.5, 0.5, 0). Here k is in the reciprocal axes of the conventional cell."]}, "run_times": {"relaxation_and_ground_state": ["The learned potential PET-MAD, first guess at the structure, which DFT may not use (6 atoms): 16 s on 4 vCPUs (AMD EPYC).", "Our DFT code, r²SCAN+rVV10 single point, 3 runs (6 atoms): from 6 s (36 k-points) to 13 s (192 k-points) on 4 vCPUs (AMD EPYC), summing to 29 s.", "Our DFT code, r²SCAN+rVV10 relaxation (6 atoms, 48 k-points, 5 steps): 12 s on 4 vCPUs (AMD EPYC).", "Our DFT code, r²SCAN+rVV10 relaxation (6 atoms, 192 k-points, 4 steps): 8 s on 16 vCPUs (AMD EPYC).", "Our DFT code, r²SCAN+rVV10 single point with band energies, 4 runs (6 atoms, 48 k-points): from 10 s (bands at 60 k-points) to 21 s (bands at 78 k-points) on 4 vCPUs (AMD EPYC), summing to 55 s.", "Our DFT code, r²SCAN+rVV10+SOC single point with band energies (6 atoms, 36 k-points, bands at 8 k-points): 14 s on 4 vCPUs (AMD EPYC).", "Together these used 11 vCPU-minutes."]}}